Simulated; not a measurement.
{"formula": "CaFeSi2O6", "space_group": "C2/c", "property": "a calculation that gave no result", "of": "the electronic and static permittivities, Born charges and optical vibrations at Γ", "method": {"name": "the dielectric response, starting from the crystal as relaxed in r²SCAN+rVV10", "program": "our DFT code", "in_general": "Perturbation theory gives the electronic permittivity and, except in most magnets, the Born charges. Where it can't take the ground state's functional, another stands in. Harmonic vibrations give the ions' part. Against measurements, r²SCAN's electronic permittivity was typically 5% off (HSE06's 2%), at worst 31% high or 66% low, and the top frequency 3%. Across 120 crystals, r²SCAN's static permittivity was typically 4% off below 20, and 21% above. Our DFT code gives the electrons' response and force constants. A repeat uses VASP. Our own scripts take slopes where runs give only forces or Berry phases, impose symmetry and sum rules, find the modes, and apply Gonze and Lee's formulas."}, "notes": ["Its times may leave out other runs that it had begun."], "structure": {"cell": {"a": 9.821, "b": 8.942, "c": 5.212, "beta": 104.14}, "sites": [["Ca", "4e", 0, 0.1985, 0.25], ["Fe", "4e", 0, 0.5886, 0.25], ["Si", "8f", 0.2115, 0.0939, 0.7681], ["O", "8f", 0.1202, 0.4079, 0.154], ["O", "8f", 0.1359, 0.2487, 0.6751], ["O", "8f", 0.1488, 0.022, 0.0114]], "relaxed_in": "r²SCAN+rVV10", "starting_structure": "a measured one from the Crystallography Open Database"}, "notes_on_the_results": {"notes": ["The electrons settled in another state."]}, "run_times": {"this_calculation": ["Our DFT code, r²SCAN+rVV10 single point with Berry-phase polarisation (40 atoms, 100 k-points, spin-polarised): 4.4 min on 16 vCPUs (AMD EPYC)."]}}